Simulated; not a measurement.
{"formula": "Sc3NiPd", "space_group": "P2_1/m", "property": "relaxed structure and formation energy", "method": {"name": "r²SCAN", "program": "dft", "known_error": "On alloys and other crystals with few anions or none in our tests, it missed measured formation enthalpies by 0.05 eV per atom and volumes by 1.5% on average. Its competing phases and elements may have used any of our builds. Put on one zero, their energies agreed within 0.13 meV per atom in nine of ten, but about one magnetic run in fifty ended in another state."}, "notes": ["A learned potential took the relaxation's first steps, and DFT finished it. No distortion of lower symmetry was looked for, except any that an order of spins or orbitals brings, so the crystal may be unstable against one.", "The hull is built from a list of measured and predicted phases of these elements, in the same method. Most of those were relaxed by a learned potential and then loosely by DFT, which in a few left the potential's cell as it was.", "In our tests the cohesive energies of 22 transition metals missed by 0.4 eV per atom on average, and a compound carries its elements' errors in proportion.", "The states at the Fermi level are averaged over about 0.1 eV.", "A label such as Sc1 counts that element's sites, in the structure's order.", "The formation energy is relative to hcp Sc (ferromagnetic in r²SCAN, unlike the real metal; the moments lower that metal by about 40 meV per Sc atom), ferromagnetic fcc Ni and fcc Pd (ferromagnetic in r²SCAN, unlike the real metal; the moments lower that metal by about 10 meV per Pd atom).", "Our list of phases has no other structure of this formula, so none was compared."], "values": {"formation_energy_eV_per_atom": -0.546, "energy_above_hull_meV_per_atom": 38, "cohesive_energy_eV_per_atom": 4.71, "band_gap_eV": 0.0, "states_at_fermi_level_per_eV_per_atom": 0.9, "unenhanced_sommerfeld_coefficient_mJ_per_K2_per_mol_of_atoms": 2.13, "density_g_per_cm3": 5.24, "volume_Å3_per_atom": 19.01, "magnetic_order": "none", "dimensions_of_bonding": 3, "is_polar": false, "nearest_neighbours_Å": {"Sc–Ni": 2.46, "Sc–Pd": 2.72}, "neighbours": {"Sc1": "3 Ni (1 at 2.55 and 2 at 2.77 Å), 3 Pd (2 at 2.78 and 1 at 3.06 Å) and 6 Sc at 3.17 to 3.38 Å", "Sc2": "1 Ni at 2.46 Å, 3 Pd (1 at 2.72 and 2 at 2.79 Å) and 8 Sc at 3.13 to 3.60 Å", "Sc3": "3 Ni (1 at 2.57 and 2 at 2.83 Å), 3 Pd (1 at 2.86 and 2 at 3.28 Å) and 8 Sc at 3.25 to 3.60 Å", "Ni": "7 Sc at 2.46 to 2.83 Å and 2 Ni at 2.46 Å", "Pd": "9 Sc at 2.72 to 3.28 Å"}, "shortest_distances_of_other_pairs_Å": {"Ni–Pd": 3.4}, "lowest_mixture_of_other_formulas": [{"formula": "Sc2Pd", "space_group": "Fd-3m", "share_of_atoms": 0.6, "formation_energy_eV_per_atom": -0.662, "structure_is_from": "the Materials Project"}, {"formula": "ScNi", "space_group": "Pm-3m", "share_of_atoms": 0.4, "formation_energy_eV_per_atom": -0.466, "structure_is_from": "the Materials Project"}], "energy_above_that_mixture_meV_per_atom": 38}, "structure": {"cell": {"a": 6.593, "b": 4.264, "c": 7.098, "beta": 107.67}, "sites": [["Sc", "2e", 0.0601, 0.25, 0.2254], ["Sc", "2e", 0.3209, 0.25, 0.9172], ["Sc", "2e", 0.657, 0.25, 0.4224], ["Ni", "2e", 0.0623, 0.25, 0.5848], ["Pd", "2e", 0.6976, 0.25, 0.8353]], "relaxed_in": "r²SCAN", "before_relaxation": {"source": "a calculated one from the Alexandria database", "space_group": "P2_1/m", "cell": {"a": 6.625, "b": 4.295, "c": 7.137, "beta": 108.12}, "sites": [["Sc", "2e", 0.0573, 0.25, 0.2246], ["Sc", "2e", 0.3226, 0.25, 0.9214], ["Sc", "2e", 0.6546, 0.25, 0.4192], ["Ni", "2e", 0.0626, 0.25, 0.5867], ["Pd", "2e", 0.6966, 0.25, 0.8316]]}}, "notes_on_the_results": {"notes": ["No lower state came from starting with parallel or opposed spins."]}, "run_times": {"relaxation_and_ground_state": ["The learned potential PET-OMat, first guess at the structure, which DFT may not use (10 atoms): 15 s on 4 vCPUs (AMD EPYC).", "r²SCAN single point, 5 runs (10 atoms): from 16 s (180 k-points, light settings) to 26 s (48 k-points, spin-polarised) on 4 vCPUs (AMD EPYC), summing to 90 s.", "r²SCAN single point, 18 runs: from 10 s (10 atoms, 180 k-points, spin-polarised, light settings) to 34 s (20 atoms, 105 k-points, spin-polarised, light settings) on 16 vCPUs (AMD EPYC), summing to 4.9 min.", "r²SCAN relaxation (10 atoms, 210 k-points, 6 steps): 17 s on 16 vCPUs (AMD EPYC).", "r²SCAN single point with band energies (10 atoms, 240 k-points, bands at 324 k-points): 15 s on 16 vCPUs (AMD EPYC).", "Together these used 93 vCPU-minutes."]}}